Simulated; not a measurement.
{"series": "Knocking Si, kicked with any ligands of its own, off Si(100)-(2×1), with one H on each dimer atom, along the normal, after a modification (4 in the cell, or 3.4 per nm²)", "what_changes": "the modifier, and with it the site", "about": "These values are gathered from the members' own records, and the series may have further members that aren't given here. A pair of members is compared in the methods that have both. The methods disagree on it if two put it in opposite orders, each by more than any stated margin, and it's otherwise too close to tell if one is within that margin. Signs are counted likewise. A percentage is null where the mean size is within the margin. Agreement between methods doesn't show that they're right.", "quantities": [{"quantity": "the least kick that takes it off, in eV", "methods_and_checks": ["Molecular dynamics in r²SCAN in VASP, on few k-points, with each threshold found to within 3%. Where surfaces are compared, each has one site, chosen for its few bonds to the host, and beside a foreign atom if any is. It needn't be the easiest site. A group's atoms all get the same velocity, and the threshold for a recoil of just one of them could be quite different. A sample was searched again in other functionals. Three thresholds in r²SCAN were checked against electron-beam damage. A threshold's largest part is the energy to free an atom, which was checked by 24 elements' cohesive energies, without zero-point or spin–orbit terms. In r²SCAN those are a mean of 0.36 eV (6%) off, and the differences between elements 0.51 eV (25%), of which 94% have the right sign. The three thresholds meet the marks that were set beforehand, but those differences miss theirs, of 20%, so a comparison between elemental solids is rough."], "members": [{"member": "H replaced by Br: SiBr from atom 64, with 3 bonds to Si", "note": "A weaker kick tears the group apart, so this doesn't show how strongly its leading atom is held. Its own record lists doubts.", "r²SCAN": 18.5}, {"member": "H replaced by Cl: SiCl from atom 71, with 3 bonds to Si", "r²SCAN": 9.7}, {"member": "H replaced by F: SiF from atom 48, with 3 bonds to Si", "note": "After a weaker kick it comes back while moving fast sideways, and might then bounce off.", "r²SCAN": 8.46}, {"member": "H replaced by I: SiI from atom 64, with 3 bonds to Si", "note": "Si leaves. A weaker kick tears the group apart, so this doesn't show how strongly its leading atom is held. Its own record lists doubts.", "r²SCAN": 30.4}, {"member": "added HCl: SiCl₃ from atom 76, with 1 bond to Si", "r²SCAN": 4.19}, {"member": "added HF: SiF₃ from atom 69, with 1 bond to Si", "r²SCAN": 4.65}]}, {"quantity": "the frozen removal energy, in eV", "methods_and_checks": ["In VASP, on few k-points. The energy to take the kicked atoms far away with every atom frozen, theirs and the slab's, as single points on the r²SCAN structure. The slab and the free atoms are each neutral, and each the lowest that a few starting spins led to. The other methods start from r²SCAN's electronic states, and only rVV10 has long-range dispersion. Nothing relaxes, so it's more than a desorption energy. It can't be measured."], "members": [{"member": "H replaced by Br: SiBr from atom 64, with 3 bonds to Si", "note": "Its own record lists doubts.", "r²SCAN": 6.4, "r²SCAN+rVV10": 6.66, "PBEsol": 6.41, "RPBE": 5.64, "HSE06": 6.47}, {"member": "H replaced by Cl: SiCl from atom 71, with 3 bonds to Si", "r²SCAN": 6.29, "r²SCAN+rVV10": 6.53, "PBEsol": 6.25, "RPBE": 5.49, "HSE06": 6.34}, {"member": "H replaced by F: SiF from atom 48, with 3 bonds to Si", "r²SCAN": 6.4, "r²SCAN+rVV10": 6.57, "PBEsol": 6.39, "RPBE": 5.68, "HSE06": 6.46}, {"member": "H replaced by I: SiI from atom 64, with 3 bonds to Si", "note": "Its own record lists doubts.", "r²SCAN": 6.42, "r²SCAN+rVV10": 6.73, "PBEsol": 6.43, "RPBE": 5.61, "HSE06": 6.48}, {"member": "added HCl: SiCl₃ from atom 76, with 1 bond to Si", "r²SCAN": 2.91, "r²SCAN+rVV10": 3.21, "PBEsol": 3.01, "RPBE": 2.37, "HSE06": 2.86}, {"member": "added HF: SiF₃ from atom 69, with 1 bond to Si", "r²SCAN": 3.2, "r²SCAN+rVV10": 3.37, "PBEsol": 3.27, "RPBE": 2.79, "HSE06": 3.18}], "agreement": {"margin": 0.1, "all methods": {"on_each_member's_sign": {"agree": 6, "disagree": 0}, "on_each_pair's_order": {"agree": 11, "disagree": 0, "too_close_to_tell": 4}}, "r²SCAN+rVV10 against r²SCAN": {"on_each_member's_sign": {"agree": 6, "disagree": 0}, "on_each_pair's_order": {"agree": 11, "disagree": 0, "too_close_to_tell": 4}, "mean_difference": 0.242, "mean_absolute_difference_as_percent_of_the_mean_size": 4.6, "mean_absolute_difference_in_changes_between_members_as_percent_of_their_mean_size": 4.1}, "PBEsol against r²SCAN": {"on_each_member's_sign": {"agree": 6, "disagree": 0}, "on_each_pair's_order": {"agree": 12, "disagree": 0, "too_close_to_tell": 3}, "mean_difference": 0.0233, "mean_absolute_difference_as_percent_of_the_mean_size": 0.8, "mean_absolute_difference_in_changes_between_members_as_percent_of_their_mean_size": 3.4}, "RPBE against r²SCAN": {"on_each_member's_sign": {"agree": 6, "disagree": 0}, "on_each_pair's_order": {"agree": 12, "disagree": 0, "too_close_to_tell": 3}, "mean_difference": -0.673, "mean_absolute_difference_as_percent_of_the_mean_size": 12.8, "mean_absolute_difference_in_changes_between_members_as_percent_of_their_mean_size": 10.3}, "HSE06 against r²SCAN": {"on_each_member's_sign": {"agree": 6, "disagree": 0}, "on_each_pair's_order": {"agree": 12, "disagree": 0, "too_close_to_tell": 3}, "mean_difference": 0.0283, "mean_absolute_difference_as_percent_of_the_mean_size": 1.0, "mean_absolute_difference_in_changes_between_members_as_percent_of_their_mean_size": 3.1}}}]}